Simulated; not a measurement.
{"material": "amorphous Mg₂P₂O₇ on Si", "family": "amorphous insulators on silicon, germanium and other cubic channels", "design": {"channel": "Si", "host": "P", "guest": "Mg", "share": 0.5, "nitrogen": 0}, "what": "one periodic stack of amorphous Mg₂P₂O₇ and Si(001), with two interfaces", "formula": "Mg24O100P24Si88", "method": "A stack is periodic, with two abrupt interfaces on Si(001), and has no native oxide, interlayer, hydrogen or fixed charge. The insulator has just enough extra anions to take the electrons of the faces' cut bonds. The insulator was melted and quenched between the faces by the learned potential PET-MAD, with every mass set to 25 u, under restraints that keep the channel whole, its back bonds free of anions, the anions apart and the film unpolarised. Then r²SCAN relaxed it for up to about eight steps at one k-point, with the channel's inner planes held, and lined up the two sides by the potentials at their atoms. The insulator's edges are medians over 6 cells of the glass alone, which PET-MAD quenched and r²SCAN relaxed. They are from PBE0 with 1/ε∞ of exact exchange, in one snapshot of PET-MAD's zero-point and 300 K vibrations. The channel's edges are HSE06's at r²SCAN's lattice, with the valence edge raised as spin–orbit coupling raises r²SCAN's. The code is our DFT code, but for the channel's lattice and spin–orbit shift and the glass's ε∞, which are VASP's.", "check_against_measurements": {"summary": "This method failed its check, against internal photoemission from one group on 12 channels and photoemission from seven groups on silicon. Between channels, a change in the insulator's conduction edge over the channel's valence edge was 0.68 eV off (root mean square), where 0.5 was allowed and predicting no change gives 0.70. A change of insulator was 0.69 eV off for electrons, against 0.64, and 0.87 for holes, against 0.92. Without silica, both were about twice as far off as predicting no change. Against internal photoemission, the conduction edges of insulators other than silica lay 0.5 eV too low on silicon, on average, and 0.5 eV too high on germanium. Barriers for holes were 0.7 eV too high on average, and Al₂O₃'s and HfO₂'s on silicon 0.9 to 2.3 eV too high. Nine of the alloy channels weren't compared, SiGe among them. The channel's gap, which the barrier for electrons subtracts, is unchecked, as are the density, the permittivity and the bonds.", "properties": {}}, "caveats": ["The potential feels no long-range field, and it sets where the ions near the interface end up, and so the interface's dipole. Melting eight pairs again in r²SCAN moved their mean barriers by up to 0.7 eV, and the standard errors leave that out.", "A stack has a gap if r²SCAN gives it over 0.3 eV at its one k-point. The others are averaged in, and the mean is unsound if they are the majority.", "By our own rule, a cell is partly crystallised if its cations' strongest Bragg peak is over half a perfect crystal's. Glassy ones have 0.15 to 0.4 of it, and some lie between.", "The hybrid's gaps of these glasses can miss those of real films by about 2 eV either way. Silica's is 9.9 eV against a measured 8.9 (Afanas'ev and Stesmans, 2000)."], "against_photoemission": "This very pair wasn't compared. In the check's MgO on Si, the insulator's conduction edge over the channel's valence edge is 0.80 eV below one group's measured value, and the barrier for holes is 0.31 eV above what follows from that group's gap of the insulator. This design may miss by another amount.", "this_stack": {"electron_barrier_ev": null, "hole_barrier_ev": null, "r2scan_gap_at_one_k_point_ev": 0.241}, "mean_of_all_stacks": {"electron_barrier_ev": null, "hole_barrier_ev": null, "percent_with_a_gap": 30.0}, "partly_crystallised": false, "strongest_bragg_peak_of_the_cations": 0.187, "mean_atom_of_the_channel_faces": {"bonds_to_insulator_anions": 2.125, "bonds_to_insulator_cations": 0.0, "bonds_along_the_face": 0.0, "share_with_under_four_bonds": 0.0}, "largest_force_left_ev_angstrom": 1.831, "quench_ps": 14.7, "structure_from_learned_potential": {"lattice_angstrom": [[10.88, 0.0, 0.0], [0.0, 10.88, 0.0], [0.0, 0.0, 33.481]], "sites_fractional": [["Si", 0.9579, 0.9814, 0.411], ["Si", 0.2771, 0.2928, 0.4081], ["Si", 0.0154, 0.5327, 0.4111], ["Si", 0.2288, 0.7399, 0.4103], ["Si", 0.5302, 0.0362, 0.4098], ["Si", 0.7414, 0.2414, 0.3975], ["Si", 0.5088, 0.4797, 0.4088], ["Si", 0.758, 0.7705, 0.3971], ["Si", 0.1211, 0.3855, 0.3685], ["Si", 0.3727, 0.1298, 0.3693], ["Si", 0.121, 0.8828, 0.3695], ["Si", 0.3841, 0.6312, 0.3713], ["Si", 0.6294, 0.3813, 0.3598], ["Si", 0.8791, 0.1195, 0.3614], ["Si", 0.6186, 0.8908, 0.3625], ["Si", 0.8812, 0.6282, 0.3634], ["Si", 0.0055, 0.2541, 0.326], ["Si", 0.2495, 0.0029, 0.3278], ["Si", 0.0064, 0.7561, 0.325], ["Si", 0.2545, 0.5065, 0.3276], ["Si", 0.4975, 0.2494, 0.3249], ["Si", 0.7508, 0.0013, 0.3221], ["Si", 0.4987, 0.7523, 0.3261], ["Si", 0.757, 0.5052, 0.3232], ["Si", 0.125, 0.125, 0.2843], ["Si", 0.375, 0.375, 0.2843], ["Si", 0.125, 0.625, 0.2843], ["Si", 0.375, 0.875, 0.2843], ["Si", 0.625, 0.125, 0.2843], ["Si", 0.875, 0.375, 0.2843], ["Si", 0.625, 0.625, 0.2843], ["Si", 0.875, 0.875, 0.2843], ["Si", 0.0, 0.0, 0.2437], ["Si", 0.25, 0.25, 0.2437], ["Si", 0.0, 0.5, 0.2437], ["Si", 0.25, 0.75, 0.2437], ["Si", 0.5, 0.0, 0.2437], ["Si", 0.75, 0.25, 0.2437], ["Si", 0.5, 0.5, 0.2437], ["Si", 0.75, 0.75, 0.2437], ["Si", 0.125, 0.375, 0.2031], ["Si", 0.375, 0.125, 0.2031], ["Si", 0.125, 0.875, 0.2031], ["Si", 0.375, 0.625, 0.2031], ["Si", 0.625, 0.375, 0.2031], ["Si", 0.875, 0.125, 0.2031], ["Si", 0.625, 0.875, 0.2031], ["Si", 0.875, 0.625, 0.2031], ["Si", 0.0, 0.25, 0.1625], ["Si", 0.25, 0.0, 0.1625], ["Si", 0.0, 0.75, 0.1625], ["Si", 0.25, 0.5, 0.1625], ["Si", 0.5, 0.25, 0.1625], ["Si", 0.75, 0.0, 0.1625], ["Si", 0.5, 0.75, 0.1625], ["Si", 0.75, 0.5, 0.1625], ["Si", 0.125, 0.125, 0.1219], ["Si", 0.375, 0.375, 0.1219], ["Si", 0.125, 0.625, 0.1219], ["Si", 0.375, 0.875, 0.1219], ["Si", 0.625, 0.125, 0.1219], ["Si", 0.875, 0.375, 0.1219], ["Si", 0.625, 0.625, 0.1219], ["Si", 0.875, 0.875, 0.1219], ["Si", 0.0001, 0.0005, 0.08], ["Si", 0.2531, 0.2472, 0.081], ["Si", 0.0081, 0.4958, 0.0819], ["Si", 0.2511, 0.748, 0.0795], ["Si", 0.5074, 0.995, 0.0798], ["Si", 0.741, 0.256, 0.0825], ["Si", 0.4988, 0.5025, 0.0794], ["Si", 0.7507, 0.7434, 0.0811], ["Si", 0.1331, 0.3745, 0.0396], ["Si", 0.3872, 0.1299, 0.0412], ["Si", 0.1384, 0.8849, 0.0388], ["Si", 0.3653, 0.6127, 0.0363], ["Si", 0.6263, 0.3808, 0.0382], ["Si", 0.8626, 0.1314, 0.0433], ["Si", 0.6201, 0.8538, 0.0377], ["Si", 0.884, 0.6199, 0.0429], ["Si", 0.9793, 0.2667, 0.0077], ["Si", 0.2883, 0.9952, 0.9976], ["Si", 0.9897, 0.7689, 0.0058], ["Si", 0.2685, 0.4662, 0.9918], ["Si", 0.488, 0.2691, 0.9977], ["Si", 0.7606, 0.9365, 0.9928], ["Si", 0.4672, 0.7584, 0.9978], ["Si", 0.7843, 0.4775, 0.0013], ["O", 0.5345, 0.2072, 0.9559], ["O", 0.9529, 0.1385, 0.6017], ["Mg", 0.7729, 0.8634, 0.6185], ["P", 0.6559, 0.2261, 0.5299], ["Mg", 0.799, 0.2034, 0.7128], ["O", 0.4896, 0.9933, 0.4516], ["O", 0.2569, 0.6194, 0.6151], ["Mg", 0.8847, 0.1882, 0.475], ["O", 0.5767, 0.0222, 0.8168], ["Mg", 0.7237, 0.3574, 0.8019], ["O", 0.0029, 0.0443, 0.8425], ["O", 0.1789, 0.7951, 0.7653], ["O", 0.739, 0.0427, 0.6076], ["P", 0.5653, 0.278, 0.7248], ["O", 0.0101, 0.6517, 0.8148], ["O", 0.734, 0.5382, 0.9596], ["O", 0.4084, 0.4908, 0.5737], ["O", 0.2868, 0.3249, 0.7559], ["Mg", 0.479, 0.9949, 0.5097], ["O", 0.7552, 0.7677, 0.5712], ["Mg", 0.3748, 0.1867, 0.925], ["O", 0.3793, 0.8768, 0.9918], ["Mg", 0.0078, 0.2228, 0.8487], ["O", 0.1029, 0.8329, 0.5018], ["Mg", 0.9311, 0.8506, 0.9191], ["O", 0.2164, 0.5129, 0.949], ["O", 0.1404, 0.5511, 0.8706], ["O", 0.8811, 0.3668, 0.9887], ["O", 0.9144, 0.4984, 0.9143], ["O", 0.5316, 0.8442, 0.73], ["P", 0.9941, 0.4494, 0.5029], ["P", 0.2916, 0.2198, 0.849], ["O", 0.3889, 0.7957, 0.7994], ["O", 0.8936, 0.8849, 0.0064], ["O", 0.6273, 0.2493, 0.834], ["O", 0.2214, 0.2532, 0.6174], ["O", 0.9548, 0.5037, 0.4539], ["O", 0.2703, 0.8088, 0.4501], ["Mg", 0.2924, 0.4876, 0.8928], ["O", 0.8704, 0.0208, 0.543], ["Mg", 0.4424, 0.3107, 0.5569], ["O", 0.262, 0.0893, 0.7579], ["O", 0.9778, 0.3111, 0.5005], ["O", 0.5438, 0.1441, 0.5406], ["P", 0.8846, 0.977, 0.8339], ["O", 0.3264, 0.814, 0.9094], ["O", 0.146, 0.4647, 0.4978], ["Mg", 0.2208, 0.9626, 0.9055], ["O", 0.9118, 0.3292, 0.8077], ["O", 0.8663, 0.8627, 0.4133], ["P", 0.7002, 0.6449, 0.7729], ["O", 0.8503, 0.045, 0.7023], ["O", 0.2889, 0.2947, 0.5265], ["O", 0.3501, 0.4268, 0.6449], ["P", 0.3398, 0.277, 0.6396], ["Mg", 0.1244, 0.1027, 0.6252], ["O", 0.6447, 0.7709, 0.643], ["O", 0.6819, 0.2777, 0.752], ["O", 0.6745, 0.5289, 0.7989], ["O", 0.3517, 0.2239, 0.6801], ["O", 0.5872, 0.4838, 0.4476], ["P", 0.5068, 0.7171, 0.715], ["O", 0.0455, 0.9964, 0.9256], ["O", 0.6099, 0.6571, 0.5214], ["O", 0.3659, 0.4728, 0.4853], ["O", 0.6468, 0.7459, 0.8004], ["O", 0.3133, 0.916, 0.6908], ["Mg", 0.6006, 0.6435, 0.8492], ["O", 0.3454, 0.3158, 0.8795], ["O", 0.8841, 0.902, 0.797], ["Mg", 0.3532, 0.4871, 0.7434], ["O", 0.833, 0.9062, 0.8703], ["O", 0.4103, 0.8063, 0.6341], ["P", 0.2643, 0.3823, 0.4932], ["P", 0.6889, 0.7771, 0.5316], ["O", 0.0712, 0.0419, 0.6784], ["Mg", 0.6725, 0.9134, 0.8964], ["Mg", 0.9764, 0.7719, 0.7683], ["P", 0.9903, 0.3674, 0.7704], ["O", 0.4909, 0.5982, 0.6328], ["O", 0.4943, 0.7125, 0.9509], ["O", 0.1712, 0.2597, 0.8319], ["Mg", 0.9348, 0.8968, 0.5042], ["O", 0.2725, 0.992, 0.6204], ["O", 0.3718, 0.3572, 0.9798], ["P", 0.6482, 0.1148, 0.8403], ["O", 0.7629, 0.2188, 0.5644], ["Mg", 0.059, 0.5922, 0.926], ["P", 0.518, 0.7286, 0.6505], ["P", 0.3644, 0.9454, 0.6503], ["P", 0.3384, 0.2005, 0.7644], ["O", 0.8284, 0.6605, 0.7584], ["Mg", 0.5855, 0.1369, 0.6325], ["O", 0.6356, 0.1429, 0.4104], ["O", 0.234, 0.2971, 0.4548], ["O", 0.8618, 0.1372, 0.9257], ["O", 0.3029, 0.7171, 0.5175], ["O", 0.9625, 0.0311, 0.4559], ["P", 0.7758, 0.4981, 0.9148], ["O", 0.914, 0.8877, 0.6516], ["O", 0.2805, 0.5915, 0.7874], ["O", 0.4742, 0.181, 0.7464], ["O", 0.6028, 0.8857, 0.5292], ["O", 0.7912, 0.7756, 0.4985], ["O", 0.128, 0.6309, 0.4171], ["P", 0.3617, 0.537, 0.6143], ["O", 0.0043, 0.8789, 0.7214], ["O", 0.7714, 0.0823, 0.0054], ["Mg", 0.4317, 0.5983, 0.5242], ["O", 0.0657, 0.2199, 0.9034], ["O", 0.933, 0.3144, 0.7335], ["P", 0.2689, 0.7295, 0.7932], ["O", 0.3055, 0.9472, 0.5097], ["O", 0.0065, 0.7293, 0.9601], ["O", 0.6238, 0.2248, 0.6864], ["O", 0.4272, 0.6104, 0.8867], ["O", 0.7518, 0.9017, 0.9466], ["O", 0.3802, 0.2036, 0.8121], ["O", 0.2805, 0.0577, 0.9537], ["O", 0.2992, 0.1006, 0.8741], ["O", 0.6332, 0.0864, 0.8856], ["P", 0.0909, 0.6694, 0.8504], ["O", 0.6787, 0.6944, 0.4265], ["P", 0.2426, 0.8283, 0.499], ["Mg", 0.5323, 0.8837, 0.7858], ["O", 0.0361, 0.7426, 0.8852], ["O", 0.7168, 0.1842, 0.4921], ["P", 0.9552, 0.9628, 0.6873], ["O", 0.8438, 0.2843, 0.4271], ["O", 0.608, 0.3561, 0.5329], ["O", 0.6151, 0.6315, 0.7338], ["O", 0.7214, 0.3716, 0.9077], ["O", 0.7908, 0.0949, 0.829], ["Mg", 0.1804, 0.9508, 0.7254], ["Mg", 0.6959, 0.6003, 0.4736], ["O", 0.546, 0.7972, 0.8832], ["O", 0.505, 0.401, 0.7237], ["O", 0.3973, 0.3787, 0.4068], ["O", 0.2075, 0.7473, 0.8375], ["Mg", 0.6972, 0.2076, 0.9265], ["O", 0.7206, 0.5942, 0.8874], ["O", 0.3893, 0.648, 0.7204], ["P", 0.8393, 0.0992, 0.5795], ["P", 0.9996, 0.1315, 0.9305], ["P", 0.4407, 0.7371, 0.9074], ["O", 0.4542, 0.2502, 0.6123], ["O", 0.4879, 0.0079, 0.6506], ["O", 0.0381, 0.172, 0.9742]]}, "structure_after_r2scan": {"lattice_angstrom": [[10.88, 0.0, 0.0], [0.0, 10.88, 0.0], [0.0, 0.0, 33.481]], "sites_fractional": [["Si", 0.9713, 0.9601, 0.4125], ["Si", 0.2774, 0.2808, 0.4069], ["Si", 0.0182, 0.5272, 0.4083], ["Si", 0.2244, 0.7346, 0.409], ["Si", 0.5229, 0.0161, 0.4082], ["Si", 0.705, 0.2467, 0.42], ["Si", 0.4863, 0.4942, 0.4131], ["Si", 0.7644, 0.7591, 0.3949], ["Si", 0.1272, 0.3832, 0.3667], ["Si", 0.3748, 0.1247, 0.3676], ["Si", 0.1233, 0.877, 0.3683], ["Si", 0.3772, 0.6326, 0.3703], ["Si", 0.6238, 0.3886, 0.3713], ["Si", 0.8964, 0.1294, 0.3742], ["Si", 0.6239, 0.8843, 0.3611], ["Si", 0.8899, 0.6196, 0.3596], ["Si", 0.0047, 0.2533, 0.327], ["Si", 0.2492, 0.001, 0.3269], ["Si", 0.0076, 0.756, 0.3239], ["Si", 0.2553, 0.5068, 0.3268], ["Si", 0.5027, 0.2523, 0.328], ["Si", 0.758, 0.0128, 0.3269], ["Si", 0.4982, 0.7505, 0.3257], ["Si", 0.7517, 0.4973, 0.326], ["Si", 0.125, 0.125, 0.2843], ["Si", 0.375, 0.375, 0.2843], ["Si", 0.125, 0.625, 0.2843], ["Si", 0.375, 0.875, 0.2843], ["Si", 0.625, 0.125, 0.2843], ["Si", 0.875, 0.375, 0.2843], ["Si", 0.625, 0.625, 0.2843], ["Si", 0.875, 0.875, 0.2843], ["Si", 0.0, 0.0, 0.2437], ["Si", 0.25, 0.25, 0.2437], ["Si", 0.0, 0.5, 0.2437], ["Si", 0.25, 0.75, 0.2437], ["Si", 0.5, 0.0, 0.2437], ["Si", 0.75, 0.25, 0.2437], ["Si", 0.5, 0.5, 0.2437], ["Si", 0.75, 0.75, 0.2437], ["Si", 0.125, 0.375, 0.2031], ["Si", 0.375, 0.125, 0.2031], ["Si", 0.125, 0.875, 0.2031], ["Si", 0.375, 0.625, 0.2031], ["Si", 0.625, 0.375, 0.2031], ["Si", 0.875, 0.125, 0.2031], ["Si", 0.625, 0.875, 0.2031], ["Si", 0.875, 0.625, 0.2031], ["Si", 0.0, 0.25, 0.1625], ["Si", 0.25, 0.0, 0.1625], ["Si", 0.0, 0.75, 0.1625], ["Si", 0.25, 0.5, 0.1625], ["Si", 0.5, 0.25, 0.1625], ["Si", 0.75, 0.0, 0.1625], ["Si", 0.5, 0.75, 0.1625], ["Si", 0.75, 0.5, 0.1625], ["Si", 0.125, 0.125, 0.1219], ["Si", 0.375, 0.375, 0.1219], ["Si", 0.125, 0.625, 0.1219], ["Si", 0.375, 0.875, 0.1219], ["Si", 0.625, 0.125, 0.1219], ["Si", 0.875, 0.375, 0.1219], ["Si", 0.625, 0.625, 0.1219], ["Si", 0.875, 0.875, 0.1219], ["Si", 0.9985, 0.0022, 0.0795], ["Si", 0.2513, 0.2478, 0.0815], ["Si", 0.0044, 0.4983, 0.0822], ["Si", 0.2493, 0.7496, 0.0797], ["Si", 0.5049, 0.9953, 0.0798], ["Si", 0.7425, 0.2565, 0.0824], ["Si", 0.4968, 0.5023, 0.0793], ["Si", 0.749, 0.7457, 0.0819], ["Si", 0.1262, 0.3722, 0.0411], ["Si", 0.3808, 0.1278, 0.0412], ["Si", 0.1343, 0.8836, 0.0385], ["Si", 0.3611, 0.6139, 0.0367], ["Si", 0.6216, 0.3776, 0.038], ["Si", 0.8629, 0.1332, 0.0418], ["Si", 0.6148, 0.8503, 0.0388], ["Si", 0.8796, 0.6235, 0.0433], ["Si", 0.974, 0.274, 0.0051], ["Si", 0.2809, 0.9929, 0.9976], ["Si", 0.9833, 0.7715, 0.005], ["Si", 0.2594, 0.4667, 0.9949], ["Si", 0.478, 0.2676, 0.9978], ["Si", 0.7523, 0.9356, 0.9942], ["Si", 0.4629, 0.759, 0.9983], ["Si", 0.7745, 0.485, 0.0026], ["O", 0.5146, 0.2069, 0.9547], ["O", 0.9419, 0.1261, 0.5935], ["Mg", 0.7625, 0.8582, 0.6168], ["P", 0.6444, 0.231, 0.5205], ["Mg", 0.782, 0.208, 0.7092], ["O", 0.4881, 0.973, 0.4506], ["O", 0.2478, 0.6105, 0.6036], ["Mg", 0.8907, 0.1361, 0.486], ["O", 0.5766, 0.0234, 0.8134], ["Mg", 0.7078, 0.3558, 0.7988], ["O", 0.9951, 0.0287, 0.8359], ["O", 0.1652, 0.792, 0.7646], ["O", 0.7298, 0.0312, 0.5973], ["P", 0.547, 0.2737, 0.7231], ["O", 0.002, 0.6967, 0.8246], ["O", 0.7223, 0.5483, 0.9616], ["O", 0.4042, 0.4738, 0.567], ["O", 0.2725, 0.3255, 0.7549], ["Mg", 0.4785, 0.9708, 0.5086], ["O", 0.7855, 0.7741, 0.5665], ["Mg", 0.3552, 0.1784, 0.9238], ["O", 0.3801, 0.8813, 0.9932], ["Mg", 0.9822, 0.2105, 0.8371], ["O", 0.1103, 0.7956, 0.5038], ["Mg", 0.9232, 0.8652, 0.9198], ["O", 0.2034, 0.5081, 0.9519], ["O", 0.1309, 0.5937, 0.8789], ["O", 0.8791, 0.3826, 0.9903], ["O", 0.8959, 0.5118, 0.9142], ["O", 0.5385, 0.8366, 0.7231], ["P", 0.987, 0.4288, 0.4955], ["P", 0.2686, 0.2207, 0.8484], ["O", 0.3841, 0.8065, 0.791], ["O", 0.8891, 0.889, 0.0068], ["O", 0.6188, 0.2508, 0.8343], ["O", 0.1978, 0.2361, 0.616], ["O", 0.9441, 0.4772, 0.4471], ["O", 0.2643, 0.8086, 0.4481], ["Mg", 0.2774, 0.4954, 0.8936], ["O", 0.866, 0.0191, 0.5323], ["Mg", 0.416, 0.2978, 0.5464], ["O", 0.242, 0.0907, 0.7575], ["O", 0.9573, 0.2929, 0.494], ["O", 0.5367, 0.1421, 0.5263], ["P", 0.8694, 0.9716, 0.8321], ["O", 0.3188, 0.8185, 0.9127], ["O", 0.1394, 0.4284, 0.4861], ["Mg", 0.1904, 0.9542, 0.9035], ["O", 0.8962, 0.3318, 0.7983], ["O", 0.8667, 0.852, 0.4127], ["P", 0.6921, 0.6392, 0.7724], ["O", 0.8354, 0.0484, 0.7022], ["O", 0.2344, 0.2439, 0.5272], ["O", 0.3294, 0.4164, 0.6363], ["P", 0.3218, 0.268, 0.6324], ["Mg", 0.1083, 0.0839, 0.6225], ["O", 0.6226, 0.7614, 0.6306], ["O", 0.6635, 0.271, 0.7503], ["O", 0.6568, 0.526, 0.7986], ["O", 0.3577, 0.2164, 0.6719], ["O", 0.534, 0.5267, 0.4568], ["P", 0.5112, 0.7071, 0.7107], ["O", 0.0191, 0.0209, 0.9254], ["O", 0.6205, 0.6495, 0.5252], ["O", 0.3631, 0.3928, 0.4921], ["O", 0.6337, 0.7429, 0.7975], ["O", 0.3036, 0.9165, 0.6915], ["Mg", 0.5855, 0.648, 0.8482], ["O", 0.32, 0.3174, 0.8792], ["O", 0.8458, 0.9004, 0.7952], ["Mg", 0.3435, 0.4881, 0.7436], ["O", 0.8227, 0.9061, 0.8704], ["O", 0.3864, 0.7859, 0.637], ["P", 0.2415, 0.3263, 0.492], ["P", 0.699, 0.7697, 0.5309], ["O", 0.0542, 0.0354, 0.6766], ["Mg", 0.6619, 0.9131, 0.8973], ["Mg", 0.9617, 0.776, 0.771], ["P", 0.9668, 0.3844, 0.761], ["O", 0.4753, 0.5831, 0.6278], ["O", 0.4894, 0.7149, 0.9515], ["O", 0.1499, 0.2592, 0.8302], ["Mg", 0.9447, 0.8622, 0.5064], ["O", 0.2523, 0.9696, 0.6196], ["O", 0.3645, 0.3615, 0.9837], ["P", 0.6396, 0.1155, 0.8393], ["O", 0.7548, 0.2088, 0.5518], ["Mg", 0.0458, 0.5825, 0.9313], ["P", 0.5051, 0.7124, 0.6455], ["P", 0.348, 0.9296, 0.6493], ["P", 0.3206, 0.2003, 0.7641], ["O", 0.8258, 0.6486, 0.763], ["Mg", 0.5425, 0.139, 0.6349], ["O", 0.6291, 0.1261, 0.4079], ["O", 0.229, 0.245, 0.4517], ["O", 0.8304, 0.1492, 0.938], ["O", 0.3108, 0.6701, 0.5048], ["O", 0.977, 0.001, 0.4583], ["P", 0.7574, 0.51, 0.9159], ["O", 0.892, 0.8808, 0.6543], ["O", 0.2785, 0.5959, 0.7875], ["O", 0.4548, 0.1779, 0.745], ["O", 0.6149, 0.8795, 0.5282], ["O", 0.7907, 0.7616, 0.4938], ["O", 0.1216, 0.6287, 0.4197], ["P", 0.3505, 0.5257, 0.6058], ["O", 0.9866, 0.8834, 0.7237], ["O", 0.7556, 0.0772, 0.0113], ["Mg", 0.4463, 0.5552, 0.5134], ["O", 0.9959, 0.233, 0.8934], ["O", 0.91, 0.3306, 0.724], ["P", 0.2662, 0.7352, 0.7905], ["O", 0.3161, 0.9014, 0.5145], ["O", 0.9949, 0.7337, 0.9587], ["O", 0.6059, 0.2203, 0.6846], ["O", 0.4151, 0.6132, 0.8883], ["O", 0.7432, 0.9029, 0.9477], ["O", 0.3615, 0.2034, 0.812], ["O", 0.2627, 0.0508, 0.9536], ["O", 0.2732, 0.102, 0.8739], ["O", 0.6186, 0.0849, 0.8843], ["P", 0.0988, 0.7133, 0.8556], ["O", 0.696, 0.6595, 0.4199], ["P", 0.249, 0.7922, 0.4974], ["Mg", 0.5335, 0.8878, 0.7786], ["O", 0.0702, 0.8135, 0.8868], ["O", 0.711, 0.2056, 0.4781], ["P", 0.9373, 0.9612, 0.6883], ["O", 0.852, 0.2179, 0.4148], ["O", 0.5985, 0.3587, 0.5264], ["O", 0.6216, 0.6252, 0.7304], ["O", 0.701, 0.3843, 0.9096], ["O", 0.7865, 0.1004, 0.8317], ["Mg", 0.1664, 0.948, 0.725], ["Mg", 0.6928, 0.6096, 0.4735], ["O", 0.5332, 0.8005, 0.8828], ["O", 0.4898, 0.3977, 0.722], ["O", 0.3831, 0.3831, 0.4122], ["O", 0.2223, 0.7594, 0.8365], ["Mg", 0.6724, 0.2177, 0.9236], ["O", 0.7004, 0.6066, 0.8893], ["O", 0.393, 0.643, 0.7195], ["P", 0.8284, 0.0897, 0.5712], ["P", 0.966, 0.1523, 0.9283], ["P", 0.4309, 0.7405, 0.9083], ["O", 0.4281, 0.2373, 0.6017], ["O", 0.4734, 0.9881, 0.6448], ["O", 0.0375, 0.2127, 0.9653]]}, "definitions": "The barrier for holes is the channel's valence edge less the insulator's, and that for electrons is the insulator's conduction edge less the channel's. By our own rule, the glass's valence edge passes over one filled level for every 20 anions, which in oxides usually puts it 0.2 to 0.7 eV under the highest, and with nitrogen can put it further. Its conduction edge passes over up to as many empty levels that are spread over fewer than ten atoms.", "notes_on_the_results": {"why_null": "Most of this design's stacks have no gap, so charge can cross their interfaces and pin the line-up. The mean barriers are left null, as are those of each stack with no gap."}, "run_times": ["r²SCAN and HSE06 on the channel's crystal in our DFT code (8 atoms): 26 s on 16 vCPUs (Intel Xeon).", "melt, quench and vibrations of the glass with PET-MAD, 6 runs (121 atoms): 3,923 to 8,839 s each on 4 vCPUs (AMD EPYC).", "r²SCAN relaxation of the glass in our DFT code, 6 runs (121 atoms): 111 to 966 s each on 16 vCPUs (AMD EPYC, Intel Xeon).", "levels of the glass in our DFT code, once with HSE06 and twice with dielectric-dependent PBE0, 6 runs (121 atoms): 343 to 695 s each on 16 vCPUs (AMD EPYC, Intel Xeon).", "melt and quench of the insulator on the channel with PET-MAD, 10 runs (236 atoms): 563 to 3,127 s each on 16 vCPUs (AMD EPYC, Intel Xeon).", "r²SCAN relaxation of the stack in our DFT code, 10 runs (236 atoms): 130 to 416 s each on 16 vCPUs (AMD EPYC, Intel Xeon)."]}